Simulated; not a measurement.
{"formula": "La2Ti2O5S2", "space_group": "I4/mmm", "property": "point defect", "of": {"defect": "S vacancy"}, "method": {"name": "r²SCAN supercell at one k-point, searched from several starting structures in PBEsol, corrected for its size, and set against HSE06's band edges", "program": "VASP 6.6.1, with our DFT code for the band edges and the permittivity, and pydefect 0.10.1 for the correction", "known_error": "Seven anion vacancies' levels were 0.6 eV from measured ones on average; formation energies were 0.5 eV off for Schottky and Frenkel pairs, nearly all in halides, and a like calculation of neutral oxygen vacancies was 0.8 eV off."}, "notes": ["The remaining notes are on the crystal's structure and ground state.", "The gap in r²SCAN is typically 20 to 30% too narrow, by our tests."], "caution": "Some of these results are doubtful; see the notes after them.", "structure": {"cell": {"a": 3.895, "c": 23.469}, "sites": [["La", "4e", 0, 0, 0.3356], ["Ti", "4e", 0, 0, 0.0763], ["O", "2a", 0, 0, 0], ["O", "8g", 0, 0.5, 0.0942], ["S", "4e", 0, 0, 0.2019]], "relaxed_in": "r²SCAN", "starting_structure": "a calculated one from the Alexandria database"}, "values": {"host_band_gap_eV": 2.07, "stable_charges": [2, 1, 0], "further_charges_may_be_stable": true, "transition_levels": [{"charges": "+2/+1", "above_valence_band_eV": 2.07, "below_conduction_band_eV": 0.0, "kind": "shallow donor"}, {"charges": "+1/0", "above_valence_band_eV": 2.07, "below_conduction_band_eV": 0.0, "kind": "shallow donor"}], "formation_energy_with_fermi_level_at_valence_band_top_eV": {"+2": -2.09, "+1": -0.02, "0": 2.05}, "formation_energy_with_fermi_level_in_mid_gap_eV": -0.01, "growth_for_these_energies": {"favours_the_defect": "most", "chemical_potentials_from_elements_at_0_K_eV": {"S": -1.49}, "in_equilibrium_with": ["the phases into which the crystal would decompose, in its place", "solid TiO₂ from the Materials Project", "solid La₄Ti₃O₈S₄ from the Materials Project", "solid Ti₅O₉", "solid La₂Ti₄O₁₁ (structure by analogy)"]}, "opposite_growth": {"chemical_potentials_from_elements_at_0_K_eV": {"S": -0.26}, "in_equilibrium_with": ["the phases into which the crystal would decompose, in its place", "solid TiO₂ from the Materials Project", "solid La₄Ti₃O₈S₄ from the Materials Project", "solid La₂Ti₄O₁₁ (structure by analogy)", "solid LaS₂ from the Materials Project"], "adds_to_formation_energy_eV": 1.23}}, "ground_state": {"method": "r²SCAN", "program": "our DFT code", "energy_above_hull_meV_per_atom": 6, "magnetic_order": "none"}, "notes_on_the_results": {"notes": ["By its imaginary polar vibration the perfect crystal would distort at 0 K, and these numbers are for the undistorted form.", "Charges from +2 to 0 were calculated, in a supercell of 99 atoms whose images lie 11.7 Å apart. There, at one mean-value k-point, away from Γ, VASP relaxed five defect structures with PBEsol, and then, with r²SCAN, the best at each charge that the defect held. A relaxation stops, often at its first step in the second functional, once it is predicted to gain under 4 meV more in the first or 8 meV in the second, and that gain is counted. One that runs out of steps may have up to 50 meV left. The size correction (after Kumagai and Oba) uses a static permittivity taken as 25 to over 200 by axis. In our DFT code's perturbation theory with r²SCAN a polar vibration is imaginary, at 91i cm⁻¹, so the crystal has no static permittivity of its own, and that vibration is taken as real and very soft.", "Aligned by the mean electrostatic potential, HSE06's valence-band top lies 0.36 eV below r²SCAN's, and its conduction-band bottom 0.45 eV above r²SCAN's, whose gap is 1.26 eV with the supercell's settings. Unless it is said below, a deep level stays put while those edges move, so its depth changes by that edge's shift.", "The level (+2/+1) is shallow: no deeper state of its electron was found by a search that began in PBEsol, and a hydrogen-like model with a calculated band mass of 0.91 free-electron masses binds it by under 0.01 eV. The level (+1/0) is shallow: no deeper state of its electron was found by a search that began in PBEsol, and a hydrogen-like model with a calculated band mass of 0.91 free-electron masses binds it by under 0.01 eV.", "At a charge of +2, its 5 nearest La (at first 2.89 to 3.14 Å away) move about 0.1 Å outwards, its nearest Ti (at first 2.95 Å away) moves about 0.1 Å outwards, and its 4 nearest O (at first 3.19 Å away) move about 0.15 Å inwards.", "These energies put the crystal 6 meV per atom above its competing phases of other formulas, which is within the functional's error, so it is taken as level with them, which narrows the chemical potentials' range or fixes them.", "No run was made at a negative charge, since the search stops where PBEsol shows no level of the defect's own for more electrons, so such a state isn't ruled out.", "O₂ is taken as no richer than at 1000 K and 1 bar, and all else is at 0 K. With the Fermi level less than 1.04 eV above the valence-band top its energy is below zero, so it would form until it had pushed the Fermi level back."]}, "run_times": {"this_property": ["Our DFT code, r²SCAN single point (11 atoms, 49 k-points): 7 s on 4 vCPUs (AMD EPYC).", "Our DFT code, HSE06 single point with band energies (11 atoms, 147 k-points, bands at 2 k-points): 83 s on 16 vCPUs (AMD EPYC).", "Our DFT code, r²SCAN single point with band energies (11 atoms, 144 k-points, bands at 4 k-points): 9 s on 4 vCPUs (AMD EPYC).", "Our DFT code, r²SCAN DFPT Γ-point phonons, permittivity and Born charges with their ground state (11 atoms, 128 k-points, further k-points of its own for the field's response): 36 s on 16 vCPUs (AMD EPYC).", "pydefect, finite-size charge corrections, 6 runs: 3 to 6 s each on 4 vCPUs (AMD EPYC), summing to 24 s.", "Its runs, timed or not, include those on the perfect crystal, and any on an element, but not those behind its hull of competing phases."]}}